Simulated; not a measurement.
{"material": "amorphous SiO₂/largely crystalline HfO₂ with an oxide layer of 75% Ga and 25% Sm", "family": "dipole layers between amorphous silica and largely crystalline hafnia", "design": {"dopant": "Ga", "codopant": "Sm", "share": 25}, "added_cations_1e14_per_cm2": {"Ga": 5.44, "Sm": 1.81}, "method": "Learned potentials made this structure. NEP89 quenched the two films, and PET-MAD relaxed them, and then, with every mass set to 25 u, melted the middle of the stack at 5000 K, held it at 3200 K for 4.5 ps, cooled it to 1400 K in 9 ps and then to 100 K, and relaxed it. r²SCAN in our DFT code at 500 eV (PAW, Γ point, dipole correction) then relaxed it for up to 12 steps, towards 0.12 eV/Å. Atoms tagged 0 stayed where the potentials put them, and those tagged 2 moved as one body. The undoped stacks' and crystalline oxides' values were calculated beforehand in our DFT code, with the same PAW files. A threshold shift is the vacuum step of a blank, which is the same stack with a layer of HfO₂, less this stack's. The learned potential is poor for open 4f shells, so it melted Y in place of Sm, and only the DFT relaxation tells the two apart. There Sm is trivalent, with its 4f electrons held in the core, so their levels are left out of the gap.", "check_against_measurements": "This method missed its check: for six elements, differences between mean shifts were 0.32 V off, where 0.25 was allowed and predicting no change gives 0.44. That supports a large change's direction, and not its size. The other quantities are unchecked. No measured shift was compared for Ga. No measured shift was compared for Sm.", "limits": "There is no silicon channel, gate metal or fixed charge, and the layer was put at the interface by hand. The potentials have no explicit long-range electrostatics. PET-MAD's energies favour large dipoles more than r²SCAN's do, so it probably exaggerates differences between layers. The slab's free faces can set its gap. The melt's height is fixed by an assumed volume for each oxide, which the added thickness mostly repeats.", "note": "This is one small glass. Its step scatters from glass to glass by 0.6 to 1.2 V, depending on the layer, so only the mean of many is a prediction. A state's shares are as our DFT code divides it among the atoms, and another division would give other shares.", "caution": "Some of these results are doubtful; see the notes after them.", "zero_of_the_shifts": "The blank only adds HfO₂ to HfO₂, which should shift nothing, yet its vacuum step lies 0.26 ± 0.05 V from that of the stack with no layer, for an unknown cause. So the zero of these shifts is unsure by about that much, and those from the blank were mostly more negative than the measured ones. This layer's mean shift is negative from the blank and positive from the stack with no layer, so the calculation doesn't show which way it moves a threshold.", "threshold_shift_of_all_cells_V": {"mean": -0.118, "standard_error": 0.086, "cells": 127, "mean_from_the_stack_with_no_layer": 0.145}, "r2SCAN": {"vacuum_step_hafnia_less_silica_eV": -3.184, "slab_gap_eV": 2.741, "highest_filled_state_shares": {"O": 0.95, "Si": 0.03, "Hf": 0.0, "Ga": 0.0, "Sm": 0.01}, "lowest_empty_state_shares": {"O": 0.44, "Si": 0.0, "Hf": 0.45, "Ga": 0.11, "Sm": 0.0}, "threshold_shift_V": 2.268, "largest_force_left_eV_per_angstrom": 0.086, "dopants": {"Ga": {"effective_coordination_number": 4.02, "oxygen_bond_angstrom": 1.863, "share_of_its_oxygens_on_Si": 0.14, "share_of_its_oxygens_on_Hf": 0.86}, "Sm": {"effective_coordination_number": 4.11, "oxygen_bond_angstrom": 2.242, "share_of_its_oxygens_on_Si": 0.56, "share_of_its_oxygens_on_Hf": 0.44}}, "Si_O_Si_bridges": 43, "oxygens_on_one_Si": 10, "O_O_bonds": 0}, "structure_from_the_learned_potentials": {"cell_angstrom": [10.5, 10.5, 29.0], "elements": "O O O O O O O O O O Si O O Si O Si O Si Si Si O O Si O Si Si O O O O O O O O O Si Si Si Si O O O O Si Si Si Si O O O O O O Si O Si Si Si O Si Si O O O Si O O O O O O O O O Hf O O Hf O O O O Hf Hf O Hf Hf O O O O O O O Hf Hf Hf O O O Hf O O O O Hf O O O O O Hf Hf O O O O Hf O O O Hf Hf O O Hf Hf O O O Hf O Hf O O Hf Hf O Hf O Hf O O O Ga O O O O O Ga Ga O O Sm Ga O Ga O Ga O Sm O O", "tags": "11111101011001100110110011000111111010000000110010101101010001010100000021221212222211112112111112211221111222121222221121212211222221111121221111111111111111111111", "positions_angstrom": [[10.074, 5.092, 13.994], [0.818, 7.479, 11.04], [2.864, 2.301, 11.49], [1.195, 4.214, 11.288], [9.299, 5.097, 11.511], [2.837, 4.187, 16.053], [4.453, 9.65, 6.881], [1.895, 1.617, 14.039], [8.537, 1.467, 6.432], [8.77, 7.37, 10.354], [10.16, 8.286, 10.316], [7.376, 3.233, 5.12], [0.946, 4.693, 7.121], [3.683, 4.354, 14.603], [5.705, 0.195, 10.731], [6.876, 3.673, 9.043], [5.668, 2.308, 6.644], [5.628, 0.345, 12.344], [1.528, 2.801, 10.661], [7.638, 4.477, 6.16], [7.41, 4.847, 10.002], [6.954, 2.129, 9.45], [7.037, 1.801, 5.905], [3.736, 7.984, 8.94], [3.127, 1.875, 13.031], [9.809, 0.708, 10.258], [4.227, 7.091, 6.533], [0.634, 2.072, 6.713], [2.06, 8.692, 7.015], [7.318, 6.146, 15.442], [5.106, 5.099, 14.848], [3.836, 5.804, 10.424], [8.532, 1.301, 11.058], [9.116, 2.771, 13.081], [6.137, 6.802, 13.154], [10.15, 5.696, 7.145], [6.522, 5.619, 14.139], [1.544, 3.213, 7.451], [5.978, 0.838, 9.292], [6.539, 0.26, 5.528], [0.088, 8.867, 8.847], [5.784, 6.479, 8.51], [7.687, 3.846, 7.658], [4.573, 2.698, 7.77], [5.258, 7.983, 12.514], [4.71, 6.921, 9.703], [0.469, 8.68, 7.265], [9.09, 5.178, 6.02], [5.372, 7.802, 10.917], [5.279, 3.87, 8.685], [5.979, 9.372, 12.942], [10.352, 9.984, 6.489], [0.544, 1.535, 10.867], [8.295, 1.422, 12.642], [9.738, 0.863, 8.62], [9.027, 4.388, 12.938], [5.798, 6.813, 6.903], [8.77, 5.762, 10.114], [4.536, 1.378, 8.726], [9.944, 0.983, 7.019], [3.575, 8.362, 7.351], [9.816, 9.733, 10.927], [6.461, 5.6, 6.074], [4.034, 3.029, 13.798], [6.073, 9.755, 6.744], [6.661, 1.496, 12.845], [9.519, 5.755, 8.638], [6.605, 8.215, 6.592], [3.15, 3.108, 7.11], [6.627, 10.364, 8.16], [1.504, 2.949, 9.038], [10.481, 7.232, 6.748], [4.722, 1.319, 22.063], [1.754, 7.262, 15.316], [1.22, 8.04, 23.453], [1.217, 9.294, 21.87], [2.462, 9.631, 16.115], [6.468, 5.456, 22.352], [2.664, 0.339, 20.072], [1.222, 6.569, 22.065], [6.468, 4.081, 23.823], [8.216, 9.296, 21.87], [9.969, 5.457, 22.353], [4.721, 2.789, 23.454], [3.711, 7.921, 13.133], [1.36, 2.082, 19.969], [8.28, 2.062, 19.93], [9.599, 8.841, 15.781], [8.219, 6.572, 22.062], [10.041, 3.062, 19.548], [9.444, 1.191, 15.885], [1.222, 4.043, 21.873], [6.548, 3.098, 19.945], [6.589, 8.362, 20.071], [6.184, 7.076, 16.711], [2.939, 10.014, 18.216], [1.231, 6.6, 19.537], [2.971, 1.641, 23.88], [2.969, 4.082, 23.831], [3.048, 2.911, 20.324], [8.135, 7.101, 19.595], [9.965, 1.642, 23.88], [2.971, 6.892, 23.88], [6.42, 0.61, 20.231], [8.304, 0.432, 18.592], [9.777, 4.507, 18.08], [4.526, 8.766, 18.643], [6.469, 9.332, 23.828], [8.22, 1.324, 22.054], [4.72, 6.571, 22.061], [7.386, 8.211, 17.799], [9.967, 0.206, 22.353], [4.781, 2.05, 19.836], [6.468, 6.89, 23.88], [9.969, 6.892, 23.879], [4.725, 9.295, 21.868], [4.716, 4.044, 21.872], [2.969, 0.206, 22.353], [6.411, 5.827, 20.296], [9.839, 8.195, 19.269], [1.218, 1.319, 22.07], [4.852, 7.215, 19.936], [4.721, 8.04, 23.452], [1.513, 4.777, 18.668], [2.97, 9.333, 23.822], [8.219, 2.79, 23.449], [0.95, 5.297, 15.343], [10.106, 0.682, 20.315], [8.219, 4.048, 21.867], [6.474, 1.639, 23.877], [8.218, 8.041, 23.454], [9.968, 4.084, 23.824], [6.472, 0.204, 22.352], [3.049, 6.293, 20.293], [8.103, 3.032, 17.922], [0.698, 8.304, 16.689], [6.334, 9.88, 18.552], [7.901, 5.542, 18.253], [1.219, 2.792, 23.457], [0.101, 6.315, 17.139], [2.97, 5.454, 22.357], [9.964, 9.334, 23.825], [2.069, 2.042, 17.968], [4.868, 8.084, 15.793], [3.304, 8.33, 14.907], [5.174, 6.141, 18.177], [4.687, 3.553, 18.355], [2.485, 5.184, 13.878], [0.157, 3.724, 16.453], [7.456, 4.592, 13.366], [6.246, 4.603, 18.808], [9.9, 9.972, 18.965], [9.875, 5.776, 20.056], [1.966, 8.1, 18.442], [2.169, 6.02, 11.709], [8.521, 10.15, 15.176], [0.735, 10.259, 17.752], [2.908, 3.774, 17.894], [7.005, 0.121, 16.382], [8.045, 1.533, 16.932], [4.14, 0.61, 12.923], [1.033, 1.532, 15.964], [4.709, 0.72, 18.26], [8.735, 0.121, 13.482]]}, "structure_after_r2SCAN": {"cell_angstrom": [10.5, 10.5, 29.0], "elements": "O O O O O O O O O O Si O O Si O Si O Si Si Si O O Si O Si Si O O O O O O O O O Si Si Si Si O O O O Si Si Si Si O O O O O O Si O Si Si Si O Si Si O O O Si O O O O O O O O O Hf O O Hf O O O O Hf Hf O Hf Hf O O O O O O O Hf Hf Hf O O O Hf O O O O Hf O O O O O Hf Hf O O O O Hf O O O Hf Hf O O Hf Hf O O O Hf O Hf O O Hf Hf O Hf O Hf O O O Ga O O O O O Ga Ga O O Sm Ga O Ga O Ga O Sm O O", "tags": "11111101011001100110110011000111111010000000110010101101010001010100000021221212222211112112111112211221111222121222221121212211222221111121221111111111111111111111", "positions_angstrom": [[10.567, 5.293, 13.763], [0.725, 7.553, 11.062], [3.217, 2.167, 11.241], [1.303, 3.8, 11.484], [9.598, 5.11, 11.342], [3.253, 4.314, 15.813], [4.453, 9.65, 6.881], [2.272, 1.801, 13.798], [8.537, 1.467, 6.432], [8.694, 7.359, 10.339], [10.058, 8.312, 10.294], [7.376, 3.233, 5.12], [0.946, 4.693, 7.121], [4.104, 4.535, 14.364], [5.83, 0.219, 10.752], [6.876, 3.673, 9.043], [5.668, 2.308, 6.644], [5.988, 0.404, 12.341], [1.729, 2.54, 10.608], [7.638, 4.477, 6.16], [7.449, 4.805, 10.054], [6.964, 2.13, 9.486], [7.037, 1.801, 5.905], [3.736, 7.984, 8.94], [3.524, 1.991, 12.82], [9.96, 0.681, 10.205], [4.227, 7.091, 6.533], [0.634, 2.072, 6.713], [2.06, 8.692, 7.015], [7.705, 6.5, 15.149], [5.55, 5.182, 14.748], [3.905, 5.871, 10.472], [8.956, 1.655, 11.019], [9.467, 2.903, 13.167], [6.302, 6.808, 12.896], [10.15, 5.696, 7.145], [6.891, 5.792, 13.948], [1.544, 3.213, 7.451], [5.978, 0.838, 9.292], [6.539, 0.26, 5.528], [0.088, 8.867, 8.847], [5.784, 6.479, 8.51], [7.687, 3.846, 7.658], [4.573, 2.698, 7.77], [5.513, 8.105, 12.355], [4.754, 6.97, 9.692], [0.469, 8.68, 7.265], [9.09, 5.178, 6.02], [5.528, 7.921, 10.767], [5.279, 3.87, 8.685], [6.364, 9.41, 12.862], [10.352, 9.984, 6.489], [0.936, 1.125, 10.7], [8.674, 1.586, 12.593], [9.738, 0.863, 8.62], [9.445, 4.492, 12.832], [5.798, 6.813, 6.903], [8.774, 5.76, 10.079], [4.536, 1.378, 8.726], [9.944, 0.983, 7.019], [3.575, 8.362, 7.351], [9.585, 9.749, 10.856], [6.461, 5.6, 6.074], [4.374, 3.275, 13.441], [6.073, 9.755, 6.744], [7.04, 1.56, 12.786], [9.519, 5.755, 8.638], [6.605, 8.215, 6.592], [3.15, 3.108, 7.11], [6.627, 10.364, 8.16], [1.504, 2.949, 9.038], [10.481, 7.232, 6.748], [5.264, 1.623, 21.839], [2.152, 7.518, 15.179], [1.762, 8.344, 23.229], [1.759, 9.598, 21.646], [2.893, 9.903, 15.947], [7.01, 5.76, 22.129], [3.259, 0.664, 19.89], [1.764, 6.872, 21.841], [7.01, 4.385, 23.599], [8.758, 9.6, 21.646], [10.511, 5.761, 22.129], [5.263, 3.092, 23.231], [4.008, 8.205, 12.998], [1.899, 2.445, 19.774], [8.767, 2.322, 19.724], [10.038, 9.054, 15.724], [8.761, 6.875, 21.839], [10.514, 3.338, 19.365], [9.842, 1.402, 15.729], [1.765, 4.347, 21.649], [7.044, 3.354, 19.769], [7.118, 8.605, 19.861], [6.578, 7.341, 16.468], [3.436, 10.289, 18.027], [1.761, 6.781, 19.243], [3.513, 1.945, 23.656], [3.511, 4.386, 23.607], [3.609, 3.204, 20.153], [8.642, 7.378, 19.321], [10.507, 1.946, 23.656], [3.513, 7.196, 23.657], [6.923, 0.866, 20.014], [8.796, 0.696, 18.404], [10.255, 4.746, 17.896], [5.02, 9.024, 18.468], [7.011, 9.636, 23.604], [8.762, 1.628, 21.83], [5.262, 6.875, 21.837], [7.815, 8.433, 17.56], [10.509, 0.51, 22.13], [5.277, 2.268, 19.61], [7.01, 7.194, 23.656], [10.511, 7.196, 23.655], [5.268, 9.599, 21.644], [5.259, 4.348, 21.648], [3.511, 0.51, 22.129], [6.944, 6.076, 20.067], [10.314, 8.483, 18.959], [1.76, 1.623, 21.846], [5.368, 7.452, 19.704], [5.263, 8.344, 23.229], [2.054, 4.883, 18.511], [3.512, 9.637, 23.598], [8.761, 3.094, 23.225], [1.423, 5.556, 15.15], [10.647, 0.98, 20.104], [8.762, 4.352, 21.643], [7.016, 1.943, 23.654], [8.761, 8.345, 23.23], [10.51, 4.388, 23.6], [7.014, 0.507, 22.128], [3.575, 6.521, 20.06], [8.551, 3.288, 17.73], [1.17, 8.571, 16.588], [6.824, 10.127, 18.322], [8.418, 5.786, 18.018], [1.761, 3.096, 23.233], [0.704, 6.547, 17.122], [3.512, 5.758, 22.134], [10.506, 9.637, 23.601], [2.619, 2.268, 17.811], [5.221, 8.339, 15.635], [3.676, 8.637, 14.719], [5.669, 6.358, 17.968], [5.226, 3.761, 18.113], [2.914, 5.444, 13.723], [0.577, 4.012, 16.252], [7.893, 4.768, 13.28], [6.768, 4.833, 18.585], [10.393, 10.271, 18.769], [10.407, 6.063, 19.853], [2.491, 8.372, 18.287], [2.021, 5.874, 11.532], [8.971, 10.331, 15.059], [1.252, 10.536, 17.603], [3.458, 3.979, 17.65], [7.433, 0.329, 16.254], [8.446, 1.792, 16.741], [4.557, 0.752, 13.013], [1.486, 1.783, 15.767], [5.222, 0.966, 18.019], [9.161, 0.25, 13.355]]}, "notes_on_the_results": {"known_limit": "Where our DFT code holds a lanthanide's 4f shell in the core, it uses pslibrary's PAW files with an added f projector. That projector was set by agreement with VASP, so a repeat in VASP isn't wholly independent. "}, "run_times": ["melt and quench of 2 cells with the learned potential PET-MAD, 64 runs (164 atoms): 2,119 to 5,181 s each on 4 vCPUs (AMD EPYC, Intel Xeon).", "r²SCAN relaxation in our DFT code, 128 runs (164 atoms): 123 to 855 s each on 16 vCPUs (AMD EPYC, Intel Xeon).", "HSE06 single point in our DFT code, 4 runs (164 atoms): 440 to 937 s each on 16 vCPUs (AMD EPYC, Intel Xeon)."]}